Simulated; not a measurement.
{"formula": "BaAgCd2F8", "space_group": "P-1", "property": "effective masses", "method": {"name": "r²SCAN without spin–orbit coupling or phonons, as the bare bands' conductivity masses, averaged over each edge's carriers at 300 K", "program": "The DFT code and BoltzTraP2 26.3.1"}, "notes": ["A carrier's mass is the harmonic mean over directions.", "The distance to the next band is the least at one k-point, among the states within 0.1 eV of the edge.", "The moments are held in their order, which a real crystal may have lost at 300 K. Another order, even of nearly the same energy, can halve or double a heavy mass.", "Values are capped at 50 mₑ. A heavier mass is only rough, and the interpolation's noise can make it far too light.", "The remaining notes are on the crystal's structure and ground state.", "r²SCAN can choose the wrong magnetic order, or give one to a crystal that really has none."], "caution": "Some of these results are doubtful; see the notes after them.", "structure": {"cell": {"a": 4.231, "b": 5.597, "c": 7.819, "alpha": 90.08, "beta": 86.12, "gamma": 88.81}, "sites": [["Ag", "1a", 0, 0, 0], ["Ba", "1b", 0, 0, 0.5], ["Cd", "2i", 0.4532, 0.5062, 0.756], ["F", "2i", 0.0566, 0.3543, 0.2609], ["F", "2i", 0.1935, 0.1609, 0.7835], ["F", "2i", 0.3616, 0.7274, 1.0002], ["F", "2i", 0.4879, 0.7267, 0.5015]], "relaxed_in": "r²SCAN", "starting_structure": "a calculated one from the Alexandria database"}, "values": {"electron_mass_mₑ": 37, "electron_masses_by_direction_mₑ": {"at 4° from c": 23, "at 7° from the normal to the bc plane": 31, "at 5° from b": "over 50"}, "electron_density_of_states_mass_mₑ": 13, "effective_density_of_conduction_states_at_300_K_per_cm3": 1.2e+21, "distance_to_the_next_conduction_band_of_its_spin_eV": 1.99, "hole_mass_mₑ": 47, "hole_masses_by_direction_mₑ": {"at 19° from the normal to the bc plane": 28, "at 17° from c": "over 50", "at 20° from b": "over 50"}, "hole_density_of_states_mass_mₑ": 18, "effective_density_of_valence_states_at_300_K_per_cm3": 2e+21, "distance_to_the_next_valence_band_of_its_spin_eV": 0.75}, "ground_state": {"method": "r²SCAN", "program": "dft", "energy_above_hull_meV_per_atom": 66, "magnetic_order": "antiferromagnetic"}, "notes_on_the_results": {"notes": ["Electrons: 23.1 mₑ at 4° from c, 30.8 at 7° from the normal to the bc plane and 180 at 5° from b, with a harmonic mean of 36.9. Their density-of-states mass, with all bands and valleys, is 13.2 mₑ. At the edge's own wavevector, the next band of its spin lies 4.68 eV higher. Among the states within 0.1 eV of the edge, that vertical distance falls to about 1.99 eV.", "Holes: 28.2 mₑ at 19° from the normal to the bc plane, 50 at 17° from c and 130 at 20° from b, with a harmonic mean of 47.5. Their density-of-states mass, with all bands and valleys, is 18.2 mₑ. At the edge's own wavevector, the next band of its spin lies 0.77 eV lower. Among the states within 0.1 eV of the edge, that vertical distance falls to about 0.75 eV.", "The gap of these bands, 1.31 eV, is well under HSE06's, 3.03, so their edges may be other states than the real ones, or have other shapes.", "The magnetic cell is twice as large as the crystal's primitive cell. That folds the bands, so the next band can be the same one, brought from another wavevector.", "The remaining notes are on the crystal's structure and ground state.", "Without a U, the gap in r²SCAN of a compound with moments on an open d shell can be several times too narrow."], "on_the_method": {"known_error": "We have no test on magnets or on bands as narrow as its electrons' and holes', whose masses depend strongly on the functional, and whose real carriers often hop as small polarons."}}, "run_times": {"this_property": ["r²SCAN single point with band energies, 4 runs (24 atoms, 108 k-points, spin-polarised): from 69 s (bands at 76 k-points) to 99 s (bands at 320 k-points) on 16 vCPUs, summing to 5.8 min.", "BoltzTraP2, band interpolation and Boltzmann transport (24 atoms, 4 bands, 76 irreducible k-points): 3 s on 4 vCPUs (AMD EPYC).", "Together these used 92 vCPU-minutes."]}}